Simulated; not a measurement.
{"formula": "V12MoSn3", "space_group": "Pmmm", "property": "Mössbauer parameters", "of": {"nucleus": "119Sn"}, "method": {"name": "r²SCAN", "program": "dft", "known_error": "In our tests its isomer shifts missed 27 measured ones by 0.12 mm/s on average, and its splittings were typically a quarter off, and too large for tin(II)."}, "notes": ["The parameters are for atoms at rest. Velocities are for the γ ray of 23.87 keV. The splitting has the sign of eQVzz, for the excited level's tabulated quadrupole moment Q of −132 mb (Stone, IAEA, INDC(NDS)-0833, 2021). A site's number counts its element's sites in the structure's order.", "The hyperfine field rests on the calculated magnetic order, leaves out its orbital and dipolar parts, and isn't given as a value. At Sb in Pd₂MnSb it was 15% too large (Phys. Rev. C 13, OSTI 7362589).", "The isomer shift is against CaSnO₃ or SnO₂, from the density at the nucleus by a straight line that is fitted to the measured shifts of 27 sites. How well it ranks similar crystals hasn't been tested.", "Spin–orbit coupling is left out, which can move the gradients at and beside Sn. In our tests it moved some heavy elements' by next to nothing, and Bi's in Bi₂Se₃ by over half.", "The gradients are those of the magnetic state, whose order, uneven filling of the orbitals or slight distortion can give a site a gradient or an asymmetry that the structure's symmetry forbids."], "caution": "The crystal's structure or ground state is in some doubt; see the notes after the results.", "values": {"sites": {"Sn1": {"isomer_shift_mm_per_s": 1.44, "quadrupole_splitting_mm_per_s": -0.21, "Vzz_1e21_V_per_m2": 2.49, "asymmetry": 0.28, "Vzz_axis": "at 70° to its shortest bond (to V)", "contact_hyperfine_field_T": null}, "Sn2": {"isomer_shift_mm_per_s": 1.47, "quadrupole_splitting_mm_per_s": 0.08, "Vzz_1e21_V_per_m2": -0.93, "asymmetry": 0.41, "Vzz_axis": "at 64° to its shortest bond (to V)", "contact_hyperfine_field_T": null}}, "mean_isomer_shift_mm_per_s": 1.46}, "structure": {"cell": {"a": 4.911, "b": 4.929, "c": 9.801}, "sites": [["V", "2i", 0.26, 0, 0], ["V", "2j", 0.2507, 0, 0.5], ["V", "2r", 0, 0.5, 0.1176], ["V", "2r", 0, 0.5, 0.3717], ["V", "4v", 0.5, 0.2592, 0.2408], ["Mo", "1f", 0.5, 0.5, 0], ["Sn", "1h", 0.5, 0.5, 0.5], ["Sn", "2q", 0, 0, 0.2489]], "relaxed_in": "r²SCAN", "starting_structure": "a calculated one from the Alexandria database"}, "ground_state": {"method": "r²SCAN", "program": "dft", "energy_above_hull_meV_per_atom": 44, "magnetic_order": "antiferromagnetic"}, "notes_on_the_results": {"notes": ["At Sn1 the calculation gives a contact hyperfine field of zero.", "At Sn2 the calculation gives a contact hyperfine field of size 0.2 T.", "By Löwdin's projections, Sn1's valence shell holds 1.33 s and 3.39 p electrons, of which the p orbital along the axis of Vzz holds 1.13 electrons, and the two across it 1.13 each on average; Sn2's valence shell holds 1.33 s and 3.38 p electrons, of which the p orbital along the axis of Vzz holds 1.13 electrons, and the two across it 1.12 each on average. These counts move charge from anions to cations, so they compare only between sites with like neighbours, and to about 0.03 electron. In our tests an imbalance of under 0.2 electron followed the gradient poorly. In a few test crystals an s electron was worth about +3.6 mm/s of shift, and a p electron −0.4.", "The remaining notes are on the crystal's structure and ground state.", "DFT often gives a metal weak moments that the real one lacks, so this one's may not be real.", "In its magnetic order, a distortion strains the crystal by up to 0.3% and shifts atoms by up to 0.02 Å, which is averaged out in the structure that is given."]}, "run_times": {"this_property": ["r²SCAN single point with electric field gradients, 2 runs (16 atoms, spin-polarised): 6.0 min (360 k-points) and 7.5 min (800 k-points) on 16 vCPUs (AMD EPYC).", "r²SCAN single point (16 atoms, 392 k-points, spin-polarised): 6.1 min on 16 vCPUs (AMD EPYC).", "Together these used 5.2 vCPU-hours."]}}